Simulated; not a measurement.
{"formula": "BiPdScSe3", "space_group": "P2_1/m", "property": "effective masses", "method": {"name": "r²SCAN+rVV10 without spin–orbit coupling or phonons, as the bare bands' conductivity masses, averaged over each edge's carriers at 300 K", "program": "The DFT code and BoltzTraP2 26.3.1"}, "notes": ["A carrier's mass is the harmonic mean over directions.", "The distance to the next band is the least at one k-point, among the states within 0.1 eV of the edge.", "Spin–orbit coupling on its heavy atoms can change the masses markedly.", "The remaining notes are on the crystal's structure and ground state.", "The ground state's two gaps alone don't show whether spin–orbit coupling has inverted the bands.", "Without spin–orbit coupling, the gap in r²SCAN+rVV10 of a compound of Pb, Bi or Po can be far wider than the real one, as it is in PbTe and Bi₂Te₃."], "caution": "Some of these results are doubtful; see the notes after them.", "values": {"electron_mass_mₑ": 0.57, "electron_masses_by_direction_mₑ": {"at 18° from a": 0.28, "along b": 0.91, "at 18° from the normal to the ab plane": 1.9}, "electron_mass_within_layers_mₑ": 1.1, "electron_density_of_states_mass_mₑ": 0.74, "effective_density_of_conduction_states_at_300_K_per_cm3": 1.6e+19, "conduction_bottom_at": "Γ", "distance_to_the_next_conduction_band_eV": 1.02, "hole_mass_mₑ": 0.73, "hole_masses_by_direction_mₑ": {"along b": 0.31, "along a": 1.3, "normal to the ab plane": 16}, "hole_mass_within_layers_mₑ": 0.56, "hole_density_of_states_mass_mₑ": 1.6, "effective_density_of_valence_states_at_300_K_per_cm3": 4.9e+19, "valence_top_at": "Γ", "distance_to_the_next_valence_band_eV": 0.02}, "structure": {"cell": {"a": 7.681, "b": 3.87, "c": 9.382, "beta": 101.19}, "sites": [["Bi", "2e", 0.1581, 0.25, 0.3144], ["Pd", "2e", 0.0842, 0.25, 0.6026], ["Sc", "2e", 0.6569, 0.25, 0.1525], ["Se", "2e", 0.0999, 0.25, 0.8751], ["Se", "2e", 0.587, 0.25, 0.8563], ["Se", "2e", 0.6967, 0.25, 0.4516]], "relaxed_in": "r²SCAN+rVV10", "starting_structure": "a calculated one from the Open Quantum Materials Database"}, "ground_state": {"method": "r²SCAN+rVV10", "program": "dft", "energy_above_hull_meV_per_atom": 92, "magnetic_order": "none"}, "notes_on_the_results": {"notes": ["Spin–orbit coupling may invert these bands, which would make these masses false.", "The gap of these bands, 0.17 eV, is well under HSE06's with spin–orbit coupling, 0.39, so a light band's mass is probably too light."], "on_the_method": {"known_error": "These bands' gap is far from HSE06's, which our tests don't cover, and a light band's mass can then be off by a factor of two or more."}}, "run_times": {"this_property": ["r²SCAN+rVV10 single point with band energies, 6 runs (12 atoms, 80 k-points): from 8 s (bands at 142 k-points) to 30 s (bands at 320 k-points) on 16 vCPUs, summing to 1.8 min.", "BoltzTraP2, band interpolation and Boltzmann transport (12 atoms, 5 bands, 702 irreducible k-points): 30 s on 4 vCPUs (AMD EPYC).", "Together these used 30 vCPU-minutes."]}}